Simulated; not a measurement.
{"formula": "MoFe2P12", "space_group": "Pbcn", "property": "point defect", "of": {"defect": "Fe vacancy"}, "method": {"name": "HSE06 supercell at one k-point, with the atoms held where r²SCAN left them after a search in PBEsol, and corrected for its size", "program": "VASP 6.6.1, with our DFT code for the band gap and the permittivities, and pydefect 0.10.1 for the correction"}, "notes": ["Charges from +2 to −2 were calculated, in a supercell of 120 atoms whose images lie 11.4 Å apart. There, at one mean-value k-point, away from Γ, VASP relaxed 14 defect structures with PBEsol, and then, with r²SCAN, the best at each charge that the defect held. A relaxation stops, often at its first step in the second functional, once it is predicted to gain under 4 meV more in the first or 8 meV in the second, and that gain is counted. One that runs out of steps may have up to 50 meV left. The size correction (after Kumagai and Oba) uses a static permittivity of 23 to 24 by axis, from our DFT code's perturbation theory with r²SCAN. That functional gives this crystal a direct gap of only 0.53 eV, so the permittivity is a rough one, from a coarse k-mesh that avoids the points of high symmetry.", "This method has missed carriers that trap themselves on low-spin Co in its oxides, so it may miss one on Fe here, and a level near a band edge may in truth be deeper.", "Each charge's spin was chosen at a k-point that splits degenerate levels, and in PBEsol unless another came close there, so a higher one may be the true one.", "HSE06 may make the gap of a non-magnetic compound of Fe far too wide, as it does pyrite's by over 1 eV, so levels may lie nearer one edge or both than is given.", "The remaining notes are on the crystal's structure and ground state.", "r²SCAN puts the magnetic metals Cr, Fe and Co too low in energy beside many of their compounds, so one that has been made can seem unstable, most of all where that element is among its competing phases."], "caution": "Some of these results are doubtful; see the notes after them.", "structure": {"cell": {"a": 13.734, "b": 5.676, "c": 11.102}, "sites": [["Mo", "4c", 0, 0.1001, 0.25], ["Fe", "8d", 0.1505, 0.3961, 0.5417], ["P", "8d", 0.0081, 0.2461, 0.6012], ["P", "8d", 0.0872, 0.4381, 0.3559], ["P", "8d", 0.0917, 0.235, 0.0609], ["P", "8d", 0.1686, 0.016, 0.8044], ["P", "8d", 0.1893, 0.3807, 0.7295], ["P", "8d", 0.2025, 0.0315, 0.5002]], "relaxed_in": "r²SCAN", "starting_structure": "a measured one from the Crystallography Open Database"}, "values": {"host_band_gap_eV": 0.64, "stable_charges": [0, -1], "further_charges_may_be_stable": true, "transition_levels": [{"charges": "0/-1", "above_valence_band_eV": 0.49, "below_conduction_band_eV": 0.15}]}, "ground_state": {"method": "r²SCAN", "program": "our DFT code", "energy_above_hull_meV_per_atom": 3, "magnetic_order": "none"}, "notes_on_the_results": {"notes": ["VASP then ran HSE06 on four of the defect's structures and on the perfect cell, with the atoms held. Those are the states that were stable in r²SCAN or might become so, and the hybrid hasn't tested any other charge. The valence-band top is the perfect cell's highest level, moved by r²SCAN's step from its k-point to the true top, and the gap of 0.6 eV is HSE06's by our DFT code.", "A charge of +1 isn't counted, since its last carriers may belong to the host, and stay near the defect only in so small a cell. But it may be a real state of the defect.", "As the Fermi level rises through the gap, the defect's charge seems to go from +1 to 0, then −1. (+1/0) isn't settled, and came out 0.21 eV above the valence-band top and 0.43 eV below the conduction-band bottom. (0/−1) lies 0.49 eV above the valence-band top and 0.15 eV below the conduction-band bottom.", "Counting from the valence-band top, the study from r²SCAN's energies, in the same gap, has (0/−1) at 0.15 eV.", "At a charge of 0, with two unpaired electrons and 68% of the atoms' spin on two Fe, two Mo and four P, its 6 nearest P (at first 2.15 to 2.25 Å away) move by up to 0.2 Å outwards and 0.1 Å inwards. At a charge of −1, with one unpaired electron and 39% of the atoms' spin on one Fe and one P, its 6 nearest P (at first 2.15 to 2.25 Å away) move by up to 0.2 Å outwards and 0.1 Å inwards. At a charge of +1, with one unpaired electron and 54% of the atoms' spin on two Mo and two P, its 6 nearest P (at first 2.15 to 2.25 Å away) move by up to 0.2 Å outwards and 0.1 Å inwards.", "The study in r²SCAN has these doubts, which the hybrid hasn't tested. Two or more of the vacancy's holes can bond the anions around it in many ways, and the search began from few of those. In our tests on cations' vacancies a wider one lowered some states by over 1 eV, and changed the stable charges of 25 of 38, mostly by adding a positive one low in the gap. So at the charges that hold that many holes the energy may be too high, and a stable charge or a level may be missing or wrong.", "The remaining notes are on the crystal's structure and ground state.", "In r²SCAN, a gap as narrow as this crystal's is often half the real one, or less."], "on_the_method": {"known_error": "This sort of defect wasn't checked systematically, but donors' levels deeper than 0.1 eV were 0.3 eV from measured ones on average, and anion vacancies' 0.5 eV."}}, "run_times": {"this_property": ["Our DFT code, r²SCAN single point (60 atoms, 12 k-points): 29 s on 4 vCPUs (AMD EPYC).", "Our DFT code, HSE06 single point with band energies (60 atoms, 8 k-points, bands at 2 k-points): 6.2 min on 32 vCPUs (AMD EPYC).", "Our DFT code, r²SCAN single point with band energies (60 atoms, 45 k-points, bands at 4 k-points): 18 s on 16 vCPUs (AMD EPYC).", "Our DFT code, r²SCAN DFPT permittivity and Born charges with their ground state (60 atoms, 12 k-points): 30 min on 16 vCPUs (AMD EPYC).", "Our DFT code, r²SCAN DFPT Γ-point phonons with their ground state (60 atoms, 12 k-points): 11 h on 16 vCPUs (AMD EPYC).", "pydefect, finite-size charge corrections, 17 runs: 2 to 4 s each on 4 vCPUs, summing to 41 s.", "Its runs, timed or not, include those on the perfect crystal, and the semilocal search for the defect's structures."]}}